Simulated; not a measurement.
{"formula": "CsNaHgSe2", "space_group": "Cmme", "property": "relaxed structure and formation energy", "method": {"name": "r²SCAN+rVV10", "program": "dft"}, "notes": ["A learned potential took the relaxation's first steps, and DFT finished it. No distortion of lower symmetry was looked for, except any that an order of spins or orbitals brings, so the crystal may be unstable against one.", "The values with spin–orbit coupling rest on a further run, with no atom moved. All the others leave it out.", "The hull is built from a list of measured and predicted phases of these elements, in the same method. Most of those were relaxed by a learned potential and then loosely by DFT, which in a few left the potential's cell as it was.", "Our list of phases has no other structure of this formula, so none was compared.", "The gap in r²SCAN+rVV10 is typically 20 to 30% too narrow, by our tests."], "structure": {"cell": {"a": 6.649, "b": 15.11, "c": 6.452}, "sites": [["Cs", "4g", 0, 0.25, 0.2643], ["Na", "4a", 0.25, 0, 0], ["Hg", "4d", 0, 0, 0.5], ["Se", "8m", 0, 0.1183, 0.7595]], "relaxed_in": "r²SCAN+rVV10", "before_relaxation": {"source": "a calculated one from the Alexandria database", "space_group": "Cmme", "cell": {"a": 6.951, "b": 15.407, "c": 6.571}, "sites": [["Cs", "4g", 0, 0.25, 0.2687], ["Na", "4a", 0.25, 0, 0], ["Hg", "4d", 0, 0, 0.5], ["Se", "8m", 0, 0.1166, 0.7608]]}}, "values": {"formation_energy_eV_per_atom": -1.003, "energy_above_hull_meV_per_atom": 0, "cohesive_energy_eV_per_atom": 2.61, "band_gap_eV": 2.3, "gap_is_direct": false, "least_direct_gap_eV": 2.41, "density_g_per_cm3": 5.27, "volume_Å3_per_atom": 32.41, "magnetic_order": "none", "formation_energy_with_spin_orbit_eV_per_atom": -1.011, "band_gap_with_spin_orbit_eV": 2.26, "least_direct_gap_with_spin_orbit_eV": 2.37, "dimensions_of_bonding": 3, "is_polar": false, "nearest_neighbours_Å": {"Hg–Se": 2.45, "Na–Se": 2.89, "Cs–Se": 3.76}, "neighbours": {"Cs": "8 Se (2 at 3.76, 2 at 3.82 and 4 at 3.88 Å) [CsSe₈ cube]", "Na": "4 Se at 2.89 Å [NaSe₄ tetrahedron, angles 104 to 115°]", "Hg": "2 Se at 2.45 Å (180° apart)", "Se": "1 Hg at 2.45 Å, 2 Na at 2.89 Å and 4 Cs (1 at 3.76, 1 at 3.82 and 2 at 3.88 Å)"}, "shortest_distances_of_other_pairs_Å": {"Na–Na": 3.32, "Hg–Hg": 3.32, "Na–Hg": 3.63}, "lowest_mixture_of_other_formulas": [{"formula": "Cs2Hg3Se4", "space_group": "Ibam", "share_of_atoms": 0.45, "formation_energy_eV_per_atom": -0.754, "structure_is_from": "the Materials Project"}, {"formula": "Na2Se", "space_group": "Fm-3m", "share_of_atoms": 0.3, "formation_energy_eV_per_atom": -1.253, "structure_is_from": "the Materials Project"}, {"formula": "Cs2HgSe2", "space_group": "Pbam", "share_of_atoms": 0.25, "formation_energy_eV_per_atom": -1.046}], "energy_above_that_mixture_meV_per_atom": -27}, "notes_on_the_results": {"notes": ["Through its 4 Se, Na shares edges with 2 Na. That count leaves out Cs and Hg.", "The formation energy is relative to bcc Cs, bcc Na, solid Hg and trigonal Se.", "The relaxed crystal is itself among the listed phases, one from Alexandria.", "No moments survive from a start with parallel spins.", "The band gap is indirect, from the zone-boundary point k = (0, 0, 0.5) to Γ. The least direct gap lies at Γ. Here k is in the reciprocal axes of the conventional cell."], "on_the_method": {"known_error": "On compounds with a large volume per atom in our tests, it missed measured formation enthalpies by 0.06 eV per atom and volumes by 1.7% on average. Its competing phases and elements may have used any of our builds. Put on one zero, their energies agreed within 0.13 meV per atom in nine of ten, but about one magnetic run in fifty ended in another state."}}, "run_times": {"relaxation_and_ground_state": ["The learned potential PET-MAD, first guess at the structure, which DFT may not use (10 atoms): 12 s on 4 vCPUs (Intel Xeon).", "r²SCAN+rVV10 single point, 3 runs (10 atoms): from 10 s (3×3×3 k-mesh) to 26 s (120 k-points) on 4 vCPUs (Intel Xeon), summing to 58 s.", "r²SCAN+rVV10 relaxation (10 atoms, 36 k-points, 6 steps): 33 s on 4 vCPUs (Intel Xeon).", "r²SCAN+rVV10 single point with band energies (10 atoms, 36 k-points, bands at 51 k-points): 9 s on 16 vCPUs (AMD EPYC).", "r²SCAN+rVV10 single point with band energies, 2 runs (10 atoms, 36 k-points): 19 s (bands at 26 k-points) and 20 s (bands at 10 k-points) on 4 vCPUs (Intel Xeon).", "r²SCAN+rVV10+SOC single point with band energies (10 atoms, 3×3×3 k-mesh, bands at 12 k-points): 9 s on 16 vCPUs (AMD EPYC).", "Together these used 14 vCPU-minutes."]}}